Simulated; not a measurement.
{"formula": "Sr2Ge3O8", "space_group": "C2/m", "property": "vacancy", "of": {"defect": "O vacancy", "site": ["O", "8j", 0.0904, 0.218, 0.8828], "charge": 0}, "method": {"name": "r²SCAN supercell, relaxed in a fixed cell", "program": "dft", "known_error": "In 25 pure metals the vacancy's energy was 0.3 eV from the measured one on average and up to 1.1 eV off, and O's in twelve oxides 0.8 eV and up to 1.9; no alloy or metallic compound was checked, and of magnetic compounds only two oxides, whose O vacancies were 0.3 and 0.9 eV too high."}, "notes": ["It is in a supercell of 78 atoms that repeats every 10.1 Å.", "In the compound the chemical potential of O is at most its element's, and wherever it is lower, the vacancy costs less by as much.", "Only the neutral defect was calculated, though in a crystal with a gap a charged one may cost less.", "An element's sites are numbered in the order in which the structure lists them.", "The remaining notes are on the crystal's structure and ground state.", "The gap in r²SCAN is typically 20 to 30% too narrow, by our tests."], "caution": "Some of these results are doubtful; see the notes after them.", "structure": {"cell": {"a": 11.768, "b": 5.973, "c": 4.969, "beta": 109.83}, "sites": [["Sr", "4i", 0.2778, 0, 0.8312], ["Ge", "2a", 0, 0, 0], ["Ge", "4h", 0, 0.2639, 0.5], ["O", "4i", 0.0936, 0, 0.3969], ["O", "4i", 0.3983, 0, 0.5256], ["O", "8j", 0.0904, 0.218, 0.8828]], "relaxed_in": "r²SCAN", "starting_structure": "a calculated one from the Alexandria database"}, "values": {"formation_energy_with_its_atom_put_in_its_element_eV": 3.84, "the_same_with_no_atom_moved_eV": 5.22, "element_as": "O₂ molecules", "change_of_net_moment_muB": 0.0}, "ground_state": {"method": "r²SCAN", "program": "dft", "energy_above_hull_meV_per_atom": 51, "magnetic_order": "none"}, "notes_on_the_results": {"notes": ["Another defect let the crystal relax to a form that is 3 meV per atom lower, so the crystal is unstable at 0 K.", "Of the sites that DFT relaxed, the cheapest is O3.", "Relaxing moves the nearest atoms: 2 Ge by between 0.11 Å inwards and 0.12 Å outwards. The distances that shorten by 0.4 Å or more, to under 3.6 Å, are 1 O–Sr from 3.70 to 2.90 Å, 1 O–Sr from 3.70 to 3.02 Å and 1 O–Sr from 3.70 to 3.20 Å. One further O atom moves by 0.8 Å.", "The crystal's gap in r²SCAN is 3.51 eV, and the vacancy leaves 2.0 electrons in it, about 1.1 eV above the valence band.", "The vacancy is set against the supercell relaxed without it, which lies 0.04 eV under the undistorted crystal. A learned potential (PET-OMat) gave DFT its first guesses. It also pushed the atoms around this vacancy to look for other minima, and the lowest that it reached in that way led DFT to the same energy as another starting structure. From the undistorted crystal, DFT reached the same energy. Also relaxed: O2 from a pushed guess, 0.39 eV higher (its largest move is Ge's 0.64 Å, its shortest new contact is O–Sr at 2.98 Å and its highest filled level lies about 0.8 eV above the valence band); O2 from its first guess, 0.41 eV higher (its largest move is Ge's 0.64 Å, its shortest new contact is O–Sr at 3.05 Å and its highest filled level lies about 0.8 eV above the valence band); O2 from the undistorted crystal, 0.65 eV higher (its largest move is O's 0.66 Å, its shortest new contact is O–Sr at 3.01 Å and its highest filled level lies about 1.6 eV above the valence band); O1, 0.82 eV higher."]}, "run_times": {"this_property": ["The learned potential PET-OMat, relaxations of a supercell with a vacancy (77 atoms, 3 defect positions): 79 s on 16 vCPUs (AMD EPYC).", "r²SCAN relaxation in a fixed cell, 9 runs (8 k-points): from 51 s (77 atoms, 7 steps) to 2.3 min (77 atoms, 12 steps) on 16 vCPUs, summing to 14 min.", "r²SCAN single point, 21 runs: from 15 s (77 atoms, 8 k-points) to 2.2 min (77 atoms, 3×3×3 k-mesh) on 16 vCPUs, summing to 19 min.", "r²SCAN single point, 2 runs (13 atoms): 4 s (48 k-points) and 12 s (162 k-points) on 4 vCPUs.", "Together these used 9.1 vCPU-hours.", "Its runs, timed or not, include those on the perfect crystal, but not any shared ones behind its element's energy."]}}